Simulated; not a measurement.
{"formula": "La4Ag3Zn", "space_group": "P4/mmm", "property": "relaxed structure and formation energy", "method": {"name": "r²SCAN", "program": "dft", "known_error": "On alloys and other crystals with few anions or none in our tests, it missed measured formation enthalpies by 0.05 eV per atom and volumes by 1.5% on average. Its competing phases and elements may have used any of our builds. Put on one zero, their energies agreed within 0.13 meV per atom in nine of ten, but about one magnetic run in fifty ended in another state."}, "notes": ["A learned potential took the relaxation's first steps, and DFT finished it. No distortion of lower symmetry was looked for, except any that an order of spins or orbitals brings, so the crystal may be unstable against one.", "The hull is built from a list of measured and predicted phases of these elements, in the same method. Most of those were relaxed by a learned potential and then loosely by DFT, which in a few left the potential's cell as it was.", "In our tests the cohesive energies of 22 transition metals missed by 0.4 eV per atom on average, and a compound carries its elements' errors in proportion.", "The states at the Fermi level are averaged over about 0.1 eV.", "A label such as La1 counts that element's sites, in the structure's order.", "The formation energy is relative to double hcp La, fcc Ag and hcp Zn.", "Our list of phases has no other structure of this formula, so none was compared."], "structure": {"cell": {"a": 3.804, "c": 15.167}, "sites": [["La", "2g", 0, 0, 0.1266], ["La", "2g", 0, 0, 0.3811], ["Ag", "1c", 0.5, 0.5, 0], ["Ag", "2h", 0.5, 0.5, 0.2528], ["Zn", "1d", 0.5, 0.5, 0.5]], "relaxed_in": "r²SCAN", "before_relaxation": {"source": "a calculated one from the Alexandria database", "space_group": "P4/mmm", "cell": {"a": 3.834, "c": 15.019}, "sites": [["La", "2g", 0, 0, 0.1266], ["La", "2g", 0, 0, 0.3801], ["Ag", "1c", 0.5, 0.5, 0], ["Ag", "2h", 0.5, 0.5, 0.2524], ["Zn", "1d", 0.5, 0.5, 0.5]]}}, "values": {"formation_energy_eV_per_atom": -0.279, "energy_above_hull_meV_per_atom": 5, "cohesive_energy_eV_per_atom": 3.5, "band_gap_eV": 0.0, "states_at_fermi_level_per_eV_per_atom": 0.85, "unenhanced_sommerfeld_coefficient_mJ_per_K2_per_mol_of_atoms": 2.01, "density_g_per_cm3": 7.15, "volume_Å3_per_atom": 27.43, "magnetic_order": "none", "dimensions_of_bonding": 3, "is_polar": false, "nearest_neighbours_Å": {"La–Zn": 3.24, "La–Ag": 3.3}, "neighbours": {"La1": "8 Ag at 3.30 Å and 6 La (4 at 3.80, 1 at 3.84 and 1 at 3.86 Å)", "La2": "4 Zn at 3.24 Å, 4 Ag at 3.32 Å and 6 La (1 at 3.61, 4 at 3.80 and 1 at 3.86 Å)", "Ag1": "8 La at 3.30 Å [cube]", "Ag2": "8 La (4 at 3.30 and 4 at 3.32 Å)", "Zn": "8 La at 3.24 Å [cube]"}, "shortest_distances_of_other_pairs_Å": {"Ag–Zn": 3.75, "Ag–Ag": 3.8, "Zn–Zn": 3.8}, "lowest_mixture_of_other_formulas": [{"formula": "LaAg", "space_group": "Pnma", "share_of_atoms": 0.625, "formation_energy_eV_per_atom": -0.268, "structure_is_by_analogy": true}, {"formula": "La3AgZn2", "space_group": "P4/mmm", "share_of_atoms": 0.375, "formation_energy_eV_per_atom": -0.312, "structure_is_from": "Alexandria"}], "energy_above_that_mixture_meV_per_atom": 5}, "notes_on_the_results": {"notes": ["The relaxed crystal is itself among the listed phases, one from Alexandria.", "No lower state came from starting with parallel or opposed spins."]}, "run_times": {"relaxation_and_ground_state": ["The learned potential PET-MAD, first guess at the structure, which DFT may not use (8 atoms): 12 s on 4 vCPUs (AMD EPYC).", "r²SCAN single point, 13 runs: from 9 s (8 atoms, 243 k-points, light settings) to 73 s (16 atoms, 98 k-points, spin-polarised, light settings) on 4 vCPUs (AMD EPYC), summing to 6.0 min.", "r²SCAN single point, 6 runs (16 atoms, spin-polarised, light settings): from 13 s (100 k-points) to 22 s (128 k-points) on 16 vCPUs, summing to 93 s.", "r²SCAN relaxation (8 atoms, 196 k-points, 4 steps): 19 s on 4 vCPUs (AMD EPYC).", "r²SCAN single point with band energies (8 atoms, 200 k-points, bands at 111 k-points): 32 s on 4 vCPUs (AMD EPYC).", "Together these used 53 vCPU-minutes."]}}